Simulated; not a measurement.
{"formula": "VO2", "space_group": "P4/ncc", "property": "magnetic ground state among collinear orders", "method": {"name": "r²SCAN+U (U = 1 eV on V)", "program": "dft", "known_error": "On oxides and halides with a U in our tests, it told rightly whether a magnet has a net moment or is an antiferromagnet in 158 of 184, missed measured ordered moments by 0.3 μB on average, and gave an order to 10 of 11 that really have none. Its competing phases and elements may have used one too. Put on one zero, their energies agreed within 0.13 meV per atom in nine of ten, but about one magnetic run in fifty ended in another state."}, "notes": ["The moments are spins alone, and a site's is that within a sphere whose radius is about 0.4 of its atom's shortest bond.", "A label such as O1 counts that element's sites, in the structure's order.", "A U can give moments to a compound with one d electron that really has none, as it does the metal SrVO₃, and VO₂, whose ions really pair."], "caution": "Some of these results are doubtful; see the notes after them.", "structure": {"origin_choice": 2, "cell": {"a": 8.463, "c": 7.63}, "sites": [["V", "16g", 0.0475, 0.7272, 0.1256], ["O", "16g", 0.0905, 0.0889, 0.3757], ["O", "16g", 0.0981, 0.744, 0.3756]], "relaxed_in": "r²SCAN+U (U = 1 eV on V)", "starting_structure": "a calculated one from the Materials Project"}, "values": {"magnetic_order": "antiferromagnetic", "kind_of_order_is_decided_in_this_method": true, "net_moment_μB_per_formula_unit": 0.0, "site_moments_μB": {"V": [0.73, -0.73], "O1": [0.12, -0.12]}, "list_of_orders": [{"order": "spins opposed in all of the V–V pairs at 2.91 Å, half at 3.10 Å, none at 3.57 Å and half at 3.82 Å", "energy_meV_per_magnetic_atom": -7.5}, {"order": "the ground state's order (spins opposed in all of the V–V pairs at 2.91 Å, none at 3.10 Å, none at 3.57 Å and all at 3.82 Å)", "energy_meV_per_magnetic_atom": -7.4}, {"order": "spins opposed in all of the V–V pairs at 2.91 Å, all at 3.10 Å, none at 3.57 Å and none at 3.82 Å", "energy_meV_per_magnetic_atom": -6.9}, {"order": "spins opposed in half of the V–V pairs at 2.91 Å, half at 3.10 Å, none at 3.57 Å and all at 3.82 Å", "energy_meV_per_magnetic_atom": -6.4}, {"order": "parallel spins", "energy_meV_per_magnetic_atom": 0}, {"order": "spins opposed in all of the V–V pairs at 2.91 Å, none at 3.10 Å, all at 3.57 Å and all at 3.82 Å", "energy_meV_per_magnetic_atom": 40}]}, "ground_state": {"method": "r²SCAN+U", "program": "dft", "energy_above_hull_meV_per_atom": 15}, "notes_on_the_results": {"notes": ["By their coarse meshes of k-points, the list's energies can be several meV off.", "The crystal lies 15 meV per atom above another structure of this formula, one from our own calculations in space group P2_1/c.", "Another structure of this formula, a measured one (COD 3000344) in space group P2_1/c, lies 6 meV per atom below the crystal.", "Spins are opposed in all of the V–V pairs at 2.87 Å and in none at 3.10 Å. The spins form (001) layers 1.9 Å apart, two up and two down. The pairs that O bridges at over 140° are V–O–V at 3.57 Å (172°), all parallel; and V–O–V at 3.83 Å (155°), all opposed.", "This is the lowest state found from 68 collinear starts. The list's distances and energies, per V, are from rougher runs with fewer k-points, on the structure relaxed from parallel spins. With the two compared states relaxed and with the full k-points, this state lies 10.7 meV per V below parallel spins. The order that is lowest in the list ends 0.2 meV per V above this one. The list leaves out further states, from −5.1 up.", "The electrons with a U may settle in several states, and this is the lowest that a search found in this cell."]}}